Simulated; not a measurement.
{"formula": "Sr2ZrIrO6", "space_group": "Fm-3m", "property": "Mössbauer parameters", "of": {"nucleus": "193Ir"}, "method": {"name": "r²SCAN", "program": "dft", "known_error": "In our tests its isomer shifts missed 7 measured ones by 0.12 mm/s on average, of a range of 2.5, but none was in an alloy."}, "notes": ["The parameters are for atoms at rest. They are calculated with harder PAW data than usual. Velocities are for the γ ray of 73 keV.", "The hyperfine field rests on the calculated magnetic order, leaves out its orbital and dipolar parts, which can be as large, and isn't given as a value. It has hardly been tested at this nucleus, and may be several times off.", "The isomer shift is against Ir metal, from the density at the nucleus by a straight line that is fitted to the measured shifts of 7 sites. So few sites make the known error itself unsure, and five of them are complex ions, which we calculated in salts of our own choice.", "The values leave out spin–orbit coupling.", "The remaining notes are on the crystal's structure and ground state.", "Without a U, r²SCAN can turn an insulating oxide or halide with moments into a metal.", "The magnetic orders were compared without spin–orbit coupling, which is strong on Ir, and can change which is lowest.", "r²SCAN can give a metal moments that are too large, or that the real one lacks, and can choose the wrong order."], "caution": "The crystal's structure or ground state is in some doubt; see the notes after the results.", "structure": {"cell": {"a": 8.074}, "sites": [["Sr", "8c", 0.25, 0.25, 0.25], ["Zr", "4a", 0, 0, 0], ["Ir", "4b", 0.5, 0.5, 0.5], ["O", "24e", 0.2547, 0, 0]], "relaxed_in": "r²SCAN", "starting_structure": "a calculated one from the Alexandria database"}, "values": {"sites": {"Ir": {"isomer_shift_mm_per_s": -0.95, "quadrupole_splitting_mm_per_s": 0, "contact_hyperfine_field_T": null}}}, "ground_state": {"method": "r²SCAN", "program": "dft", "energy_above_hull_meV_per_atom": 10, "magnetic_order": "ferromagnetic"}, "notes_on_the_results": {"notes": ["At Ir the calculation gives a contact hyperfine field of −32.4 T, counted as positive along the crystal's net spin moment.", "By Löwdin's projections, Ir's d orbitals hold 7.00 electrons. These counts move charge from anions to cations, so they compare only between sites with like neighbours, and to about 0.03 electron.", "The remaining notes are on the crystal's structure and ground state.", "The crystal lies 10 meV per atom above another structure of this formula, one built by analogy with a form of Sr₂LuIrO₆, in space group P2_1/c.", "The Ir ions lie on a symmetry axis and, by a rough count from the net moment, may have their d level partly filled. Uniform strains that split it led to no clearly lower state, but no run started from a Jahn–Teller distortion that alternates from ion to ion. So r²SCAN could have missed a gap that needs such a distortion, or an order of the orbitals or charges.", "Spin–orbit coupling takes the ground state's largest spin moment from 0.46 to 0.13 μB."]}, "run_times": {"this_property": ["r²SCAN single point with electric field gradients (10 atoms, 15×15×15 k-mesh, spin-polarised, 800 eV cutoff): 67 s on 16 vCPUs (Intel Xeon).", "r²SCAN single point with electric field gradients (10 atoms, 11×11×11 k-mesh, spin-polarised, 800 eV cutoff): 2.1 min on 4 vCPUs (Intel Xeon).", "r²SCAN single point (10 atoms, 1,024 k-points, spin-polarised): 34 s on 4 vCPUs (Intel Xeon).", "Together these used 28 vCPU-minutes."]}}